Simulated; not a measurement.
{"formula": "Ba4Ta2WO12", "space_group": "R3m", "property": "spin–orbit splittings at the band edges", "method": {"name": "r²SCAN with spin–orbit coupling", "program": "dft", "known_error": "In our tests on 11 semiconductors with no atom heavier than tellurium, r²SCAN's split-off energies were typically 5% under the measured ones (in Carrier and Wei, arXiv:cond-mat/0403409), while its gaps are usually too narrow, and its spin splittings have had only one test against measurement (Sakano et al., arXiv:1205.3005)."}, "notes": ["The bands, and so the gap, were made self-consistent with spin–orbit coupling, with no atom moved.", "The remaining notes are on the crystal's structure and ground state.", "In a wide-gap oxide of Ti, V, Nb, Ta, Mo or W, the gap in r²SCAN is typically 0 to 15% below the measured edge of absorption, by our tests.", "With spin–orbit coupling a gap in r²SCAN is usually too narrow, so it needn't be nearer the real one than the gap without."], "values": {"r²SCAN_gap_without_the_coupling_eV": 3.37, "r²SCAN_gap_with_the_coupling_eV": 3.27, "valence_top_at": "Γ", "conduction_bottom_at": "Γ", "valence_spin_splitting_meV": 0, "valence_spin_splitting_coefficient_α_eV_Å": "under 0.05", "conduction_spin_splitting_meV": 0, "conduction_spin_splitting_coefficient_α_eV_Å": 0.13}, "structure": {"cell": {"a": 5.779, "c": 28.181}, "sites": [["Ba", "3a", 0, 0, 0], ["Ba", "3a", 0, 0, 0.1505], ["Ba", "3a", 0, 0, 0.4218], ["Ba", "3a", 0, 0, 0.5782], ["Ta", "3a", 0, 0, 0.2883], ["Ta", "3a", 0, 0, 0.7105], ["W", "3a", 0, 0, 0.8671], ["O", "9b", 0.1634, 0.8366, 0.7418], ["O", "9b", 0.1639, 0.8361, 0.3269], ["O", "9b", 0.1654, 0.8346, 0.9137], ["O", "9b", 0.1754, 0.8246, 0.5026]], "relaxed_in": "r²SCAN", "starting_structure": "a guess, made by putting other elements into another crystal's structure, and relaxing or resizing it with learned potentials"}, "ground_state": {"method": "r²SCAN", "program": "dft", "energy_above_hull_meV_per_atom": 0, "magnetic_order": "none"}, "notes_on_the_results": {"notes": ["Without the coupling, the valence edge at Γ has three levels within 41 meV. With it, the second pair of levels there lies 25 meV lower than the first, and the third 59 meV lower. The closest fit to one threefold level has a split-off energy of 38 meV. That doesn't count as a value, since unrelated levels can fit so small an energy by chance.", "Without the coupling, the conduction edge at Γ has three levels within 217 meV. With it, the second pair of levels there lies 247 meV higher than the first, and the third 516 meV higher. The closest fit to one threefold level has a split-off energy of 355 meV, with the reverse of the coupling's sign in p orbitals. That doesn't count as a value, since the fit misses one of the levels by 41 meV.", "Spins at the valence edge: the band's two branches lie within 1 meV of each other. Near Γ they have no splitting that is linear in k, or one with a coefficient under 0.05 eV Å.", "Spins at the conduction edge: the band's two branches lie within 1 meV of each other. Near Γ they part by 2αk, with a linear coefficient α of 0.13 eV Å across [0 0 1] and next to nothing along it. The spins circle round the point at right angles to k, in Rashba's pattern. Their component along any one axis makes up at most 50% of their squared length, with each direction of k weighted by its splitting squared. Rashba's pattern makes up 100% of the spins' squared length, with the same weights."]}, "run_times": {"this_property": ["r²SCAN+SOC single point with band energies (19 atoms, 32 k-points, with a search for the band edges over many further k-points): 44 s on 16 vCPUs (AMD EPYC)."]}}